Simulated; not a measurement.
{"material": "amorphous Hf₇₁Ta₁₂Al₁₀Zr₇ oxide", "nominal_atomic_percent": {"Al": 3.32, "Hf": 23.59, "O": 66.78, "Ta": 3.99, "Zr": 2.33}, "how_its_cells_were_made": "The learned potential PET-MAD-S 1.6 cooled 6 melts of about 100 atoms (starting temperature 4200 to 4500 K) at 93 to 98 K/ps, with its pressure corrected to DFT's, to 45% of their starting temperature, and then to 300 K in a few ps. VASP, in r²SCAN+rVV10 without spin, then relaxed each glass's atoms and volume at 0 K. Springs kept the hot anions from pairing. So fast a quench leaves more disorder than a real glass has, and the composition may really crystallise or unmix.", "cell": "Number 1 of 6. One cell's values scatter about the glass's.", "atoms_in_the_cell": {"Al": 4, "Hf": 24, "O": 68, "Ta": 4, "Zr": 2}, "structure": {"method": "A learned potential's quench, last relaxed in r²SCAN+rVV10 by our DFT code.", "cubic_cell_side_angstrom": 10.732, "positions_angstrom": {"Al": [[0.04, 9.81, 0.42], [4.87, 1.39, 7.94], [8.08, 10.41, 1.4], [1.99, 10.17, 4.62]], "Hf": [[8.25, 1.86, 6.94], [10.37, 7.29, 9.18], [1.14, 4.88, 3.81], [8.4, 4.63, 8.45], [4.66, 9.32, 9.85], [7.41, 6.78, 0.1], [3.26, 4.04, 6.4], [7.09, 2.67, 2.45], [2.55, 8.68, 1.72], [5.9, 10.04, 6.3], [0.58, 2.11, 5.74], [5.04, 4.09, 9.77], [6.36, 4.8, 5.59], [0.78, 1.46, 2.09], [2.36, 9.57, 7.54], [3.85, 7.17, 4.87], [10.36, 7.84, 2.82], [3.87, 2.49, 3.51], [7.28, 5.77, 2.97], [8.54, 9.62, 8.48], [5.66, 7.18, 7.81], [8.61, 10.47, 4.46], [10.13, 4.74, 0.94], [0.9, 3.67, 8.68]], "O": [[10.49, 9.43, 9.47], [10.04, 5.72, 7.7], [1.56, 10.52, 1.05], [8.3, 4.43, 1.74], [3.26, 7.82, 0.01], [7.71, 3.82, 6.64], [2.36, 2.84, 4.84], [6.54, 10.14, 4.35], [2.98, 6.77, 2.69], [4.74, 5.77, 6.44], [7.76, 6.31, 4.86], [1.33, 0.05, 6.26], [8.48, 8.06, 9.76], [5.94, 6.29, 1.48], [5.0, 0.55, 9.48], [4.1, 10.07, 1.11], [2.32, 5.03, 8.02], [7.66, 2.73, 8.82], [9.34, 8.65, 4.49], [4.48, 5.87, 8.87], [4.86, 3.41, 5.2], [9.34, 1.41, 5.31], [7.47, 2.22, 0.58], [0.73, 0.77, 3.92], [1.34, 8.95, 3.38], [9.57, 9.57, 1.83], [7.31, 3.93, 3.99], [8.02, 10.3, 6.43], [2.72, 1.85, 1.92], [2.95, 4.25, 2.88], [4.09, 0.03, 7.02], [3.54, 0.28, 3.96], [10.69, 3.79, 4.85], [2.74, 10.28, 9.38], [6.6, 9.57, 1.73], [9.61, 8.25, 7.38], [0.67, 8.13, 0.93], [4.31, 8.62, 3.36], [6.45, 9.23, 8.1], [4.53, 3.14, 8.04], [6.28, 1.31, 6.9], [7.39, 6.18, 7.42], [1.52, 7.7, 8.42], [2.53, 5.57, 5.2], [5.9, 7.72, 9.93], [5.54, 1.39, 2.88], [1.01, 5.67, 10.07], [6.85, 5.01, 9.82], [5.34, 3.82, 2.28], [0.27, 5.95, 2.25], [3.9, 8.23, 8.26], [0.04, 6.56, 4.6], [9.9, 3.42, 10.0], [9.18, 5.84, 10.18], [8.01, 10.61, 10.36], [5.4, 8.11, 5.95], [2.71, 8.7, 5.64], [3.62, 5.14, 0.25], [1.8, 2.43, 9.93], [1.91, 2.7, 7.22], [10.16, 1.0, 0.55], [10.12, 2.96, 7.42], [5.32, 5.94, 3.88], [8.21, 0.9, 2.77], [8.49, 7.06, 1.97], [4.57, 2.59, 0.1], [0.34, 3.39, 2.1], [9.21, 0.8, 8.39]], "Ta": [[8.77, 1.72, 10.09], [5.18, 10.19, 2.85], [2.72, 6.48, 9.38], [4.21, 5.43, 2.05]], "Zr": [[9.38, 6.84, 5.96], [3.16, 1.21, 10.69]]}}, "density": {"method": "The volume that VASP's r²SCAN+rVV10 gave after the learned potential's quench.", "known_error": "It was 4% from the measured density (root mean square) in 45 oxide glasses and dense films.", "g_per_cm3": 8.58}, "thermal_conductivity": {"method": "Calculated by the harmonic theory of Allen and Feldman, in r²SCAN+rVV10 without spin, by our plane-wave PAW DFT code. That relaxed the cell's atoms again at its volume, to 0.003 eV/Å, and found its force constants by perturbation theory, at 500 eV and Γ. They were interpolated to 4×4×4 wavevectors, with the long-ranged forces of the Born charges. A mode's diffusivity sums its couplings to the others by the heat flux, and we gave that sum's delta function a Gaussian's standard deviation of 1.2 meV, which is four spacings of the lower half of the modes. The modes have Bose–Einstein statistics, and the structure is frozen at every temperature. Anharmonicity, the long free paths of sound waves, any electrons' heat and a film's interfaces are left out.", "known_error": "It usually reads low, and it failed its check on films. For about 55 bulk oxide glasses at room temperature, it gave a median 0.8 of the measured value, and 0.65 to 1.1 for eight in ten. About a quarter of those were measured as diffusivities, which we multiplied by our own heat capacities. For 19 oxide and nitride films the median was 0.8 too, but that range was 0.5 to 1.6, and it predicted the changes between one laboratory's films no better than assuming none. In–Zn and In–Ga–Zn oxides read 0.45 to 0.75, and no oxide of Hf or Zr could be checked. Other temperatures are nearly unchecked, and the cold values can be much lower still, as Si₃N₄'s was at 100 K.", "at_300_k_w_per_m_k": 0.828, "along_x_y_and_z_at_300_k_w_per_m_k": [0.745, 0.886, 0.855], "by_temperature_w_per_m_k": {"100 K": 0.395, "150 K": 0.55, "200 K": 0.672, "250 K": 0.762, "300 K": 0.828, "400 K": 0.913, "500 K": 0.96, "600 K": 0.989}}, "dielectric_response": {"method": "Perturbation theory in r²SCAN+rVV10 by our DFT code, on a shifted 2×2×2 mesh, with the ions' part from the harmonic modes at Γ. One soft mode can dominate that part in a cell.", "known_error": "These weren't themselves checked against measurements. In 356 oxide cells both constants were a median 2% above those of a method in VASP, whose static constant erred by about 25% against measured oxides. That one was 1.6 to 1.8 times too high for five of nine films with much La or Zr, and only 0.4 to 0.6 of the four highest measured constants, those of Nb₂O₅, SrTa₂O₆, LaLuO₃ and a bismuth borate.", "electronic_dielectric_constant": 4.34, "static_dielectric_constant": 19.5, "mean_born_charges_e": {"Al": 3.0, "Hf": 5.03, "O": -2.47, "Ta": 6.2, "Zr": 5.21}}, "run_times": ["r²SCAN+rVV10 relaxation, perturbation theory with a field and Allen–Feldman sums in our DFT code (102 atoms): 785 s on 16 vCPUs (AMD EPYC)."]}